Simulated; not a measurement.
{"property": "core-level binding energies and their shifts (XPS)", "surface": "Ru(0001), with a full layer of H in fcc hollows", "species": "SiH2(NHtBu)2 (bis(tert-butylamino)silane), adsorbed whole. 2 of its H are each bonded to 1 Ru of the surface; its Si is bonded to 2 Ru of the surface. Within the slab 3 Ru–H bonds formed.", "structure_from": "r²SCAN+rVV10 in our DFT code relaxed it, after a search with a learned potential. It's the lowest structure found in which the adsorbate stays whole, but the search also met a lower product of a reaction. In that functional it lies at -0.93 eV from the clean slab and the free adsorbate.", "series": ["Core levels after adsorption of the disubstituted silanes, SiH2X2, on Ru(0001), with a full layer of H in fcc hollows, changing the group X", "Core levels after adsorption of SiH2(NHtBu)2 on Ru(0001), changing how the surface is ended"], "slab": "The slab was cut from the bulk crystal, with 4 atomic layers. The lowest 2 are held at the bulk's places. Its pattern was then repeated in a wider cell. Here its cell has 100 Ru, 47 H, Si, 8 C and 2 N in all, on 1.57 nm², which makes 0.63 of the added species per nm².", "definition": "A binding energy is the energy that takes one electron out of that atom's core shell, with the other electrons relaxed and the nuclei held, as in the main line of an X-ray photoelectron spectrum (XPS). It counts from the Fermi level. For a shift from a gas, the clean face's work function is added. A shift is this line less the other, so that a positive one is a higher binding energy. Its initial-state part is the change in the depth of the shell's Kohn–Sham level without a hole, and its final-state part is the rest, which is negative where the hole is better screened. Satellites, multiplets and vibrations are left out.", "method": "Plane-wave PAW DFT in VASP 6.6.1, in r²SCAN, RPBE and PBEsol, all on that one structure, with a cutoff of 450 eV, real-space projectors, Gaussian smearing of 0.15 eV, a shifted 3×3 mesh, and the Coulomb kernel cut off across the vacuum. The PAW files are Ru, H, Si_GW, C and N_GW. Each energy is the difference of two self-consistent total energies, with and without the hole (ΔSCF). The hole is spherical and has no spin, and the rest of the core is frozen. The runs have no spin. The electron goes to the Fermi level. Our own classical correction, for a charge and its mirror image with the calculated dipole, takes out the repulsion of the hole's periodic images. Charges are Bader's, from critic2, and count the hole's own. They're only a rough guide to a shift, since a hole makes its atom's basin swell, and the border between two atoms of one element moves easily. So a species' gain of Bader electrons overstates what the hole draws from the slab, most of all where its atom is bonded to the surface. A bond here is a distance within about 0.4 Å of the sum of two covalent radii.", "scale": "The calculation gives only differences, so each functional is made to match one measured line of each element, which no shift depends on: Si 2p3/2 at 107.1 eV in SiH4 gas (our estimate from the 107.3 eV that Ozaki et al., 2016 give for Si 2p, which we take for the doublet's centre); N 1s at 405.52 eV in NH3 gas (as given by Jana and Herbert, 2023); C 1s at 290.84 eV in CH4 gas (as given by Wang and Chong, 2025); Ru 3d5/2 at 280 eV from the Fermi level in ruthenium (as given by the X-Ray Data Booklet).", "known_errors": "Our lab check was on faces of metals, clean and with atoms or small molecules. r²SCAN missed 19 measured shifts of the substrate's own top atoms by 0.07 eV on average, or 20% of their mean size (RPBE by 0.06 eV and PBEsol by 0.06 eV), and by 0.1 at most, and had the right sign in 15 of the 15 of 0.2 eV or more. It missed 34 binding energies by 0.20 eV on average, or 0.05% (RPBE by 0.26 eV and PBEsol by 0.27 eV), and by 0.7 at most. In a change of those from one species or surface to another it missed by 0.29 eV, or 23% of the changes' mean size. That met our own marks. It had no case like this one, with such a species on this sort of substrate, so these values' errors may be larger. On the molecules by which we chose the PAW files, r²SCAN's shifts differed on average from those of all-electron PySCF, whose whole core relaxes, by 0.18 eV for Si (7%; 6 molecules; 0.11 eV in the final-state part alone), 0.04 eV for N (1%; 8 molecules; 0.02 eV in the final-state part alone), 0.05 eV for C (1%; 10 molecules; 0.03 eV in the final-state part alone) and 0.34 eV for Ru (5%; 3 molecules; 0.07 eV in the final-state part alone). In tests on Al, Cu or Ru, a line moved by 0.02 eV on average and 0.07 at most with the holes twice as far apart, at the same coverage (6 holes, in PBEsol); by 0.01 eV on average and 0.02 at most with a finer k-mesh (6 holes, in PBEsol); by 0.04 eV on average and 0.14 at most with a cutoff of 600 eV and exact projectors (6 holes, in r²SCAN). At the top of a tall species the holes' distance moved one by 0.11 eV. No thicker slab of a metal was tested. No shift of a surface species from a free molecule was checked against measurements, and such a one also has the error of the face's vacuum level. The lines are for this coverage, and include the field of the species in the other cells. In three PBEsol tests outside metals, a quarter of the coverage moved a line by 0.14 to 0.37 eV, or 14 to 27% of the species' change to the vacuum level. A line also depends on its structure: bonds 0.02 Å shorter moved one molecule's Hf 4f by 0.22 eV.", "substrate": {"about": "Its own lines are of a hole in a supercell of 96 atoms of the bulk crystal, at the slab's calculated lattice. The scales' crystals have lattices of their own, so even a pure metal's line can differ a little from the one that sets its scale.", "binding_energy_eV": {"Ru 3d5/2": {"r²SCAN": 279.99, "RPBE": 280.0, "PBEsol": 279.99}}, "clean_face's_work_function_eV": {"r²SCAN": 5.0, "RPBE": 4.84, "PBEsol": 5.03}, "work_function_with_the_species_in_r²SCAN_eV": 4.19}, "lines": [{"line": "Si 2p3/2", "atom": "Si1", "which_is": "Si in SiH2(NHtBu)2, bonded to 2 H and 2 N, and to 2 Ru of the surface", "atoms_like_it_with_itself": 1, "bond_lengths_ang": {"H": [1.71, 1.72], "N": [1.72, 1.72], "surface Ru": [2.45, 2.45]}, "height_over_the_clean_face's_outermost_heavy_atom_ang": 2.3, "binding_energy_eV": {"r²SCAN": 100.7, "RPBE": 100.68, "PBEsol": 100.68}, "shifts": [{"from": "free SiH2(NHtBu)2's Si bonded to 2 H and 2 N", "eV": {"r²SCAN": -0.57, "RPBE": -0.65, "PBEsol": -0.5}, "initial-state_part_in_r²SCAN_eV": 2.1, "final-state_part_in_r²SCAN_eV": -2.67}], "in_r²SCAN": {"bader_charge_without_and_with_the_hole_e": [2.51, 1.77], "species'_gain_of_bader_electrons_with_the_hole": 0.97, "correction_for_the_hole's_images_already_included_eV": -0.01}}, {"line": "N 1s", "atom": "N2", "which_is": "N in SiH2(NHtBu)2, bonded to H, C and Si", "atoms_like_it_with_itself": 2, "bond_lengths_ang": {"H": [1.01], "C": [1.48], "Si": [1.72]}, "height_over_the_clean_face's_outermost_heavy_atom_ang": 3.4, "binding_energy_eV": {"r²SCAN": 397.8, "RPBE": 397.83, "PBEsol": 397.93}, "shifts": [{"from": "free SiH2(NHtBu)2's N bonded to H, C and Si", "eV": {"r²SCAN": -0.75, "RPBE": -0.81, "PBEsol": -0.71}, "initial-state_part_in_r²SCAN_eV": 1.27, "final-state_part_in_r²SCAN_eV": -2.02}], "in_r²SCAN": {"bader_charge_without_and_with_the_hole_e": [-1.56, -1.38], "species'_gain_of_bader_electrons_with_the_hole": 0.55, "range_of_the_like_atoms'_initial-state_shifts_from_this_one_eV": [0.0, 0.28], "correction_for_the_hole's_images_already_included_eV": -0.07}}, {"line": "C 1s", "atom": "C3", "which_is": "C in SiH2(NHtBu)2, bonded to N and 3 C", "atoms_like_it_with_itself": 2, "bond_lengths_ang": {"N": [1.48], "C": [1.53, 1.53, 1.53]}, "height_over_the_clean_face's_outermost_heavy_atom_ang": 4.4, "doubt": "The hole draws much of an electron from the slab, although it lies over 4 Å above the surface. That state may be weak in a spectrum, whose main line would then lie higher.", "binding_energy_eV": {"r²SCAN": 285.99, "RPBE": 286.02, "PBEsol": 286.08}, "shifts": [{"from": "free SiH2(NHtBu)2's C bonded to N and 3 C", "eV": {"r²SCAN": -0.41, "RPBE": -0.47, "PBEsol": -0.4}, "initial-state_part_in_r²SCAN_eV": 1.01, "final-state_part_in_r²SCAN_eV": -1.42}], "in_r²SCAN": {"bader_charge_without_and_with_the_hole_e": [0.41, -0.68], "species'_gain_of_bader_electrons_with_the_hole": 0.44, "range_of_the_like_atoms'_initial-state_shifts_from_this_one_eV": [0.0, 0.07], "correction_for_the_hole's_images_already_included_eV": -0.17}}, {"line": "C 1s", "atom": "C4", "which_is": "C in SiH2(NHtBu)2, bonded to 3 H and C", "atoms_like_it_with_itself": 6, "bond_lengths_ang": {"H": [1.09, 1.09, 1.09], "C": [1.53]}, "height_over_the_clean_face's_outermost_heavy_atom_ang": 5.8, "doubt": "With a hole in every cell the work function is under 2 eV, so the species probably draws too many electrons. In one such test, putting the holes twice as far apart cut those by 30%, and the line by 0.11 eV. The hole draws much of an electron from the slab, although it lies over 4 Å above the surface. That state may be weak in a spectrum, whose main line would then lie higher.", "binding_energy_eV": {"r²SCAN": 284.87, "RPBE": 285.05, "PBEsol": 284.96}, "shifts": [{"from": "free SiH2(NHtBu)2's C bonded to 3 H and C", "eV": {"r²SCAN": -0.28, "RPBE": -0.23, "PBEsol": -0.19}, "initial-state_part_in_r²SCAN_eV": 0.89, "final-state_part_in_r²SCAN_eV": -1.17}], "in_r²SCAN": {"bader_charge_without_and_with_the_hole_e": [0.04, -1.09], "species'_gain_of_bader_electrons_with_the_hole": 0.4, "range_of_the_like_atoms'_initial-state_shifts_from_this_one_eV": [-0.11, 0.05], "correction_for_the_hole's_images_already_included_eV": -0.35}}, {"line": "Ru 3d5/2", "atom": "Ru5", "which_is": "surface Ru bonded to 4 H and 9 Ru, and to Si of the species", "atoms_like_it_with_itself": 2, "bond_lengths_ang": {"H": [1.66, 1.81, 1.84, 1.92], "Ru": "2.71 to 2.89", "species Si": [2.45]}, "height_over_the_clean_face's_outermost_heavy_atom_ang": 0.3, "binding_energy_eV": {"r²SCAN": 279.96, "RPBE": 279.95, "PBEsol": 279.9}, "shifts": [{"from": "the substrate's own line", "eV": {"r²SCAN": -0.04, "RPBE": -0.05, "PBEsol": -0.09}, "initial-state_part_in_r²SCAN_eV": -0.17, "final-state_part_in_r²SCAN_eV": 0.13}], "in_r²SCAN": {"bader_charge_without_and_with_the_hole_e": [0.08, -0.22], "correction_for_the_hole's_images_already_included_eV": 0.0}}, {"line": "Ru 3d5/2", "atom": "Ru6", "which_is": "surface Ru bonded to H and 12 Ru", "atoms_like_it_with_itself": 3, "bond_lengths_ang": {"H": [2.04], "Ru": "2.63 to 2.84"}, "height_over_the_clean_face's_outermost_heavy_atom_ang": -2.1, "binding_energy_eV": {"r²SCAN": 280.02, "RPBE": 280.03, "PBEsol": 280.02}, "shifts": [{"from": "the substrate's own line", "eV": {"r²SCAN": 0.02, "RPBE": 0.03, "PBEsol": 0.03}, "initial-state_part_in_r²SCAN_eV": 0.06, "final-state_part_in_r²SCAN_eV": -0.04}], "in_r²SCAN": {"bader_charge_without_and_with_the_hole_e": [0.04, -0.26], "correction_for_the_hole's_images_already_included_eV": 0.0}}], "agreement_of_the_functionals": {"shifts_whose_sign_they_agree_on": 4, "shifts_whose_sign_they_disagree_on": 0, "other_shifts_within_0.1_eV_of_zero_in_one_or_more": 2, "their_mean_span": "0.08 eV, or 23% of the shifts' mean size"}, "clean_face's_top_atoms'_binding_energies_in_r²SCAN_eV": ["Ru bonded to 3 H and 9 Ru, 0.0 Å deep: 279.77", "Ru bonded to 12 Ru, 2.1 Å deep: 280.10"], "structure": {"about": "In Å, with z along the outward normal. The atoms with lines are numbered, and the rest of the species and the slab's nearest atoms follow.", "cell_ang": [[13.485, 0.0, 0.0], [-6.743, 11.678, 0.0], [0.0, 0.0, 23.0]], "atoms": ["Si1 0.00 0.00 0.00", "N2 1.02 -0.84 1.09", "C3 2.00 -0.41 2.11", "C4 1.65 -1.08 3.45", "Ru5 -0.51 -1.32 -2.01", "Ru6 -1.82 -0.53 -4.40", "H -0.76 -1.49 -0.38", "H 1.02 1.33 -0.39", "C -3.49 1.41 1.52", "C -2.19 0.66 1.83", "C -2.47 -0.84 1.87", "C -1.66 1.14 3.18", "N -1.21 0.95 0.77", "H -4.20 1.29 2.34", "H -3.30 2.48 1.40", "H -3.95 1.04 0.61", "H -1.56 -1.40 2.09", "H -3.20 -1.06 2.66", "H -2.88 -1.19 0.92", "H -2.40 0.97 3.97", "H -1.43 2.21 3.15", "H -0.75 0.60 3.45", "H -1.20 1.94 0.52", "C 3.39 -0.87 1.68", "C 2.00 1.11 2.25", "H 3.42 -1.96 1.53", "H 3.68 -0.39 0.74", "H 4.13 -0.62 2.44", "H 2.35 1.58 1.33", "H 1.01 1.49 2.48", "H 2.68 1.40 3.05", "H 1.66 -2.17 3.34", "H 0.66 -0.79 3.79", "H 2.38 -0.81 4.21", "H 1.19 -1.80 0.82", "Ru 0.88 1.08 -2.02", "H -1.97 -2.17 -1.27", "H 0.86 2.76 -1.27", "H 0.92 -2.16 -1.30", "H -0.38 0.21 -3.17", "H 2.34 0.24 -1.30", "H -1.83 2.68 -1.28", "H -3.22 0.21 -1.28", "H 4.94 0.26 -1.27", "H -4.52 2.60 -1.27", "Ru -1.82 1.04 -6.52", "Ru -0.47 -1.30 -6.52", "Ru -3.17 -1.30 -6.52", "Ru -3.21 -1.31 -2.31", "H 3.60 -2.10 -1.26", "Ru -1.85 1.05 -2.25", "Ru -3.16 1.81 -4.39", "Ru -0.47 -2.86 -4.41", "Ru -3.16 -2.86 -4.42", "Ru -4.52 -0.53 -4.42", "Ru -0.47 1.82 -4.41", "Ru -1.84 -3.67 -2.31", "Ru 0.89 -0.53 -4.41", "Ru 0.89 -3.67 -2.31"]}, "run_times": ["the ground state of a slab in VASP, in PBEsol and then RPBE and then r²SCAN (158 atoms): 8,584 s on 16 vCPUs (AMD EPYC).", "a core hole of a slab in VASP, in PBEsol and then RPBE and then r²SCAN, 6 runs (158 atoms): 3,742 to 10,571 s each on 16 vCPUs (AMD EPYC, Intel Xeon)."]}